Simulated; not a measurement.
{"reaction": "[Bi(C₂H₈N₂)(H₂O)₅]³⁺ + C₂H₈N₂ ⇌ [Bi(C₂H₈N₂)₂(H₂O)₄]³⁺ + H₂O", "what": "Binding of C₂H₈N₂, to give Bi(III) with 2 × ethylenediamine, at a net charge of +3", "ligand": {"name": "ethylenediamine", "as_a_neutral_molecule": "C₂H₈N₂", "SMILES_without_its_movable_protons,_and_with_its_donors_numbered": "[NH2:1]CC[NH2:2]"}, "about": "An equilibrium in water at 25 °C and infinite dilution, of the sort that decides what wet etches, cleans and polishes dissolve and keep in solution. A complex here has one central atom, and is given in its lowest form found, with whatever number of bound waters that has. Ions and ligands are crossed to fill series, so many of these species would really precipitate, polymerise or react further, or form too slowly to be seen, and none of that is considered.", "series": ["Binding of C₂H₈N₂, to give M(III) with 2 × ethylenediamine, at a net charge of +3", "Binding of L, with a charge of 0, to give Bi(III) with 2 × L, at a net charge of +3", "Binding of C₂H₈N₂, to give Bi(III) with n × ethylenediamine, at a net charge of +3"], "method": {"solvent": "There are two models of the water, both inside a continuum. The fuller one gives each solute 12 explicit outer waters, beyond any that are bound to its centre. The other has no outer waters. The continuum has no hydrogen bonds, and hydrates small or highly charged ions too weakly, so without outer waters a reaction that neutralises charge is often too favourable by many powers of ten.", "structures": "The learned potential OrbMol-v2, with a cheap continuum and corrections from DFT, searched the number of bound waters, the donors, the protons' places, the shape and the conformation. The lowest forms were then relaxed in B3LYP-D4 by PySCF, in C-PCM water with SMD's radii, with def2-SVP on H to F, def2-TZVP on heavier atoms (less the main groups' f functions), and diffuse functions on N, chalcogens and halogens. They were ranked by their free energy in ωB97M-V, the main method, less 8 kJ/mol for each bound water, which is our estimate of its gain from outer waters. The lowest was given outer waters, as were any close second and any likely form with one or two more bound waters, which may last only among outer ones. The lowest of those was then taken, by that method and the potential's vibrations, or by DFT's own where those were in doubt. It's used in every method. The model with no outer waters uses the form from which that cluster was begun, which needn't be its own lowest. Except under its clusters, a species is described below as it is with no outer waters.", "outer_waters": "The learned potential searched about 250 arrangements of the outer waters on that form, and B3LYP-D4 relaxed the whole of the likeliest cluster in which the solute keeps its protons and ligands. Its vibrations are from one-sided differences of DFT's forces, less the potential's estimate of their anharmonic error. A solute X has the chemical potential of X(H₂O)₁₂, less that of (H₂O)₁₂ at a twelfth of the liquid's concentration. One minimum so stands for the liquid's many arrangements. Bound waters may come off as it relaxes, which leaves more than 12 outer ones, and those further ones are subtracted at water's own chemical potential. The solute's conformation isn't searched again among the waters, so it may keep an inner hydrogen bond that they would really open. A free ligand, or an ion with only water's ligands, usually has the mean of two or three independent searches. Any CCSD(T) value with outer waters is ωB97M-V's, plus what CCSD(T) changes in the reaction without them, in which each proton is for this counted as H₃O⁺ less H₂O. There is none if a species has another form among the waters.", "free_energies": "All methods share the terms for nuclear motion: a rigid rotor with B3LYP-D4's unscaled harmonic vibrations, from differences of its forces, with Grimme's free-rotor entropy for modes under about 100 cm⁻¹. Small imaginary wavenumbers, which waters' nearly free turns often give, count as real. The terms include the spin's multiplicity and the symmetry number, which for a complex and its clusters is that of its donors on the nearest ideal polyhedron, halved if it's chiral and its ligand isn't. A linear complex has the whole molecule's, if that is larger. Other forms, conformers and orbital degeneracy aren't counted. Solutes are at 1 mol/L, and water is the pure liquid.", "energies": "Final energies are single points by PySCF, in the def2-TZVPD basis with density fitting, in SMD's continuum of water at 25 °C, with SMD18's radii for Br and I and at least 2 Å for each metal. Elements past Kr have def2's scalar-relativistic core potentials, and there is no other relativity, no spin–orbit coupling and no counterpoise correction. The second continuum is C-PCM, with 1.2 times the van der Waals radii (1.32 Å for H, and at least 2.4 Å for metals) and no surface tensions. The values in a vacuum are on the same structures. There most ions with two or more negative charges don't bind their last electrons, which only the basis holds in.", "water": "With outer waters, a water molecule's chemical potential is the step from (H₂O)₁₂ to (H₂O)₁₃, by the means of about 16 searches of each. Without them, it's that of one molecule in the continuum, at 55.34 mol/L.", "properties": "Charges, spins and Wiberg's bond orders are of ωB97M-V's orbitals in SMD, in intrinsic atomic orbitals that are built on the free atoms' Hartree–Fock orbitals. The frontier levels are that calculation's too, where the lowest empty one is often a diffuse state, and the dipole is about the centre of mass.", "tests": "Of 464 species that were searched again with twice the starts, 13 came out over 14 kJ/mol lower with outer waters, which is 2.5 powers of ten in a constant, and 13 as much higher. The largest fall was 25 kJ/mol. Of 925 searches of outer waters on ions that had several, 1 ended over 25 kJ/mol above their middle one, or the lower of two. Such a stray is left out, but wouldn't be noticed in a complex with a ligand, which nearly always has only one. In 189 reactions with no outer waters, ωB97M-V/def2-QZVPPD was 2.9 kJ/mol from the main method on average (4.2% of their free energies' mean size). In 189 reactions with no outer waters, ωB97M-V by Psi4 was 0.9 kJ/mol from the main method on average (1.3% of their free energies' mean size).", "runs": "The runs below include those on rival forms, whose warnings needn't apply to the forms that are used."}, "doubts": ["Some of these results are doubtful; see the notes after them."], "results": [{"model": "with 12 outer waters", "equation": "[Bi(C₂H₈N₂)(H₂O)₅]³⁺ + C₂H₈N₂ ⇌ [Bi(C₂H₈N₂)₂(H₂O)₄]³⁺ + H₂O", "known_error": "Against 553 binding constants that were measured, or follow from measured constants, ωB97M-V's values with 12 outer waters were 2.5 powers of ten off on average (50% of their mean size), with a mean error of +1.8. The other methods' average misses were: PBE0-D3(BJ) 3.3, r²SCAN-D4 2.9, CCSD(T) 2.5 (on 131). Between like-charged cases that differ only in the ion or the ligand, the 2741 changes were off by 67% of their measured mean size, and 92% of the 1754 of a power of ten or more had the right sign. Within one oxidation state, the 2708 changes were off by 67% of their measured mean size, and 92% of the 1736 of a power of ten or more had the right sign. The check of ωB97M-V, whose marks were 2 powers of ten, 50% and 85%, was missed. For the 172 with a ligand that we class, like this one, as binding by two donors, the mean error was +2.3, with a standard deviation of 1.8. For the 3 with this ion, the mean error was +3.4. For the 21 with this ligand, the mean error was +2.8, with a standard deviation of 1.6. Too few have this case's charges to give an error for those.", "scatter": "Independent searches of one solute's outer waters scatter by about 6 kJ/mol, which here is a standard deviation of about 1.5 in the value.", "log₁₀ K of binding": {"ωB97M-V": 7.9, "PBE0-D3(BJ)": 8.1, "r²SCAN-D4": 6.7}, "agreement": "The 3 methods agree in sign, and span 1.4, or 18% of ωB97M-V's value. They share the structures and the model of the water, whose errors aren't in that spread."}, {"model": "with no outer waters", "equation": "[Bi(C₂H₈N₂)(H₂O)₅]³⁺ + C₂H₈N₂ ⇌ [Bi(C₂H₈N₂)₂(H₂O)₄]³⁺ + H₂O", "known_error": "Against 553 binding constants that were measured, or follow from measured constants, ωB97M-V's values with no outer waters were 9.3 powers of ten off on average (185% of their mean size), with a mean error of +9.3. The other methods' average misses were: PBE0-D3(BJ) 10.0, r²SCAN-D4 10.1, LC-ωPBE-D3(BJ) 10.4, CCSD(T) 9.1 (on 188). Between like-charged cases that differ only in the ion or the ligand, the 2741 changes were off by 121% of their measured mean size, and 93% of the 1754 of a power of ten or more had the right sign. Within one oxidation state, the 2708 changes were off by 120% of their measured mean size, and 93% of the 1736 of a power of ten or more had the right sign. The check of ωB97M-V, whose marks were 2 powers of ten, 50% and 85%, was missed. For the 172 with a ligand that we class, like this one, as binding by two donors, the mean error was +9.8, with a standard deviation of 4.6. For the 3 with this ion, the mean error was +9.9. For the 21 with this ligand, the mean error was +5.5, with a standard deviation of 1.2. Too few have this case's charges to give an error for those.", "log₁₀ K of binding": {"ωB97M-V": 9.7, "PBE0-D3(BJ)": 11.4, "r²SCAN-D4": 10.1, "LC-ωPBE-D3(BJ)": 11.4}, "agreement": "The 4 methods agree in sign, and span 1.7, or 18% of ωB97M-V's value. They share the structures and the model of the water, whose errors aren't in that spread.", "in_another_continuum": {"ωB97M-V in C-PCM": 16.4}}], "free_energy's_parts_kJ_per_mol": {"ωB97M-V energy in a vacuum": -222.1, "ωB97M-V SMD solvation": 138.5, "B3LYP-D4 nuclear motion, with spin and symmetry": 28.4, "total with no outer waters": -55.1, "ωB97M-V change to the model with outer waters": 10.0, "total with 12 outer waters": -45.1}, "species": [{"species": "[Bi(C₂H₈N₂)(H₂O)₅]³⁺", "spin": "singlet", "coordination_number": 7, "shape": "distorted pentagonal bipyramidal", "bonds_to_the_centre": [{"donor": "amine N of C₂H₈N₂", "B3LYP-D4_lengths_Å": [2.394, 2.417], "ωB97M-V_bond_orders": [0.48, 0.45]}, {"donor": "H₂O", "B3LYP-D4_lengths_Å": [2.473, 2.486, 2.618, 2.635, 2.67], "ωB97M-V_bond_orders": [0.26, 0.26, 0.18, 0.17, 0.16]}], "ωB97M-V_charges_e": {"Bi": 1.75, "C₂H₈N₂": 0.62, "H₂O, on average": 0.13}, "most_positive_proton": {"on": "O", "ωB97M-V_charge_e": 0.438, "B3LYP-D4_bond_length_Å": 0.973}, "ωB97M-V_levels_eV": {"highest filled": -10.766, "lowest empty": 0.363}, "ωB97M-V_dipole_D": 1.59, "ωB97M-V_SMD_solvation_energy_kJ_per_mol": -1782.0, "B3LYP-D4_zero_point_energy_kJ_per_mol": 619.9, "symmetry_number": 1, "searched": {"relaxations by the learned potential": 352, "constitutions ranked by DFT": 39, "forms that DFT began to relax": 12}, "other_forms": [{"form": "[Bi(C₂H₉N₂)(OH)(H₂O)₄]³⁺", "spin": "singlet", "shape": "pentagonal pyramidal", "donors": {"amine N of C₂H₉N₂": 1, "H₂O": 4, "OH": 1}, "the_ligands'_movable_protons_are_on": {"amine N": 1}, "free_energy_above_it_with_no_outer_waters_kJ_per_mol": {"ωB97M-V": 5.6, "PBE0-D3(BJ)": 6.1, "r²SCAN-D4": 2.5, "LC-ωPBE-D3(BJ)": 7.1}}, {"form": "[Bi(C₂H₈N₂)(H₂O)₄]³⁺", "spin": "singlet", "shape": "octahedral", "donors": {"amine N of C₂H₈N₂": 2, "H₂O": 4}, "free_energy_above_it_with_no_outer_waters_kJ_per_mol": {"ωB97M-V": 4.8, "PBE0-D3(BJ)": 3.6, "r²SCAN-D4": 7.1, "LC-ωPBE-D3(BJ)": 1.4}}], "forms_compared_with_outer_waters": {"about": "Each is from its own search, and as DFT left it. Their free energies are by ωB97M-V and the learned potential's vibrations, and are unsure by about 10 kJ/mol. ", "forms": [{"form": "[Bi(C₂H₈N₂)(H₂O)₅]³⁺", "spin": "singlet", "shape": "capped trigonal prismatic", "donors": {"amine N of C₂H₈N₂": 2, "H₂O": 5}, "free_energy_kJ_per_mol": 0}, {"form": "[Bi(C₂H₈N₂)(H₂O)₆]³⁺", "spin": "singlet", "shape": "dodecahedral", "donors": {"amine N of C₂H₈N₂": 2, "H₂O": 6}, "free_energy_kJ_per_mol": 1}, {"form": "[Bi(C₂H₉N₂)(OH)(H₂O)₅]³⁺", "spin": "singlet", "shape": "pentagonal bipyramidal", "donors": {"amine N of C₂H₉N₂": 1, "H₂O": 5, "OH": 1}, "the_ligands'_movable_protons_are_on": {"amine N": 1}, "free_energy_kJ_per_mol": 10}]}, "its_clusters_with_outer_waters": [{"hydrogen_bonds_given_to_the_outer_waters": 12, "hydrogen_bonds_taken_from_them": 4, "ωB97M-V_charge_on_them_e": 0.57, "B3LYP-D4_bonds_to_the_centre_Å": {"amine N of C₂H₈N₂": [2.417, 2.422], "H₂O": [2.419, 2.508, 2.577, 2.682, 2.781]}, "ωB97M-V_chemical_potential_less_that_with_no_outer_waters_kJ_per_mol": -23.3}]}, {"species": "C₂H₈N₂", "spin": "singlet", "most_positive_proton": {"on": "N", "ωB97M-V_charge_e": 0.289, "B3LYP-D4_bond_length_Å": 1.022}, "ωB97M-V_most_negative_donor's_charge_e": -0.72, "ωB97M-V_levels_eV": {"highest filled": -8.885, "lowest empty": 1.43}, "ωB97M-V_dipole_D": 0.48, "ωB97M-V_SMD_solvation_energy_kJ_per_mol": -39.3, "B3LYP-D4_zero_point_energy_kJ_per_mol": 288.7, "symmetry_number": 2, "searched": {"relaxations by the learned potential": 132, "constitutions ranked by DFT": 1, "forms that DFT began to relax": 5}, "its_clusters_with_outer_waters": [{"hydrogen_bonds_given_to_the_outer_waters": 0, "hydrogen_bonds_taken_from_them": 2, "ωB97M-V_charge_on_them_e": -0.24, "ωB97M-V_chemical_potential_less_that_with_no_outer_waters_kJ_per_mol": 13.5}, {"hydrogen_bonds_given_to_the_outer_waters": 1, "hydrogen_bonds_taken_from_them": 2, "ωB97M-V_charge_on_them_e": -0.2, "ωB97M-V_chemical_potential_less_that_with_no_outer_waters_kJ_per_mol": 15.6}, {"hydrogen_bonds_given_to_the_outer_waters": 1, "hydrogen_bonds_taken_from_them": 2, "ωB97M-V_charge_on_them_e": -0.24, "ωB97M-V_chemical_potential_less_that_with_no_outer_waters_kJ_per_mol": 13.2}]}, {"species": "[Bi(C₂H₈N₂)₂(H₂O)₄]³⁺", "spin": "singlet", "coordination_number": 8, "shape": "distorted dodecahedral", "bonds_to_the_centre": [{"donor": "amine N of C₂H₈N₂", "B3LYP-D4_lengths_Å": [2.426, 2.428, 2.508, 2.514], "ωB97M-V_bond_orders": [0.46, 0.45, 0.36, 0.35]}, {"donor": "H₂O", "B3LYP-D4_lengths_Å": [2.771, 2.774, 2.798, 2.813], "ωB97M-V_bond_orders": [0.12, 0.12, 0.11, 0.11]}], "ωB97M-V_charges_e": {"Bi": 1.61, "C₂H₈N₂, on average": 0.54, "H₂O, on average": 0.08}, "most_positive_proton": {"on": "O", "ωB97M-V_charge_e": 0.426, "B3LYP-D4_bond_length_Å": 0.971}, "ωB97M-V_levels_eV": {"highest filled": -10.02, "lowest empty": 0.411}, "ωB97M-V_dipole_D": 2.0, "ωB97M-V_SMD_solvation_energy_kJ_per_mol": -1651.9, "B3LYP-D4_zero_point_energy_kJ_per_mol": 855.4, "symmetry_number": 1.0, "searched": {"relaxations by the learned potential": 264, "constitutions ranked by DFT": 32, "forms that DFT began to relax": 9}, "other_forms": [{"form": "[Bi(C₂H₈N₂)₂(H₂O)₃]³⁺", "spin": "singlet", "shape": "pentagonal bipyramidal", "donors": {"amine N of C₂H₈N₂": 4, "H₂O": 3}, "free_energy_above_it_with_no_outer_waters_kJ_per_mol": {"ωB97M-V": -8.6, "PBE0-D3(BJ)": -10.0, "r²SCAN-D4": -7.0, "LC-ωPBE-D3(BJ)": -12.2}}, {"form": "[Bi(C₂H₈N₂)(C₂H₉N₂)(OH)(H₂O)₂]³⁺", "spin": "singlet", "shape": "pentagonal pyramidal", "donors": {"amine N of C₂H₉N₂": 1, "amine N of C₂H₈N₂": 2, "OH": 1, "H₂O": 2}, "the_ligands'_movable_protons_are_on": {"amine N": 1}, "free_energy_above_it_with_no_outer_waters_kJ_per_mol": {"ωB97M-V": -6.8, "PBE0-D3(BJ)": -9.1, "r²SCAN-D4": -10.8, "LC-ωPBE-D3(BJ)": -10.4}}], "B3LYP-D4_harmonic_wavenumbers_cm⁻¹": "39 44 50 67 74 76 85 96 106 112 119 122 127 136 146 166 173 178 190 202 228 236 260 284 290 296 301 310 326 334 336 341 358 405 412 496 516 558 559 597 602 659 684 879 881 888 888 980 984 1014 1022 1051 1059 1086 1089 1099 1113 1145 1156 1272 1278 1304 1306 1332 1340 1386 1389 1424 1425 1454 1456 1468 1480 1561 1562 1577 1577 1578 1580 1584 1586 3061 3068 3072 3078 3117 3125 3138 3143 3465 3467 3478 3482 3536 3541 3554 3557 3675 3688 3756 3757 3814 3815 3837 3837", "B3LYP-D4_atoms_Å": "Bi 0.000 0.000 0.000; N -1.124 2.111 -0.755; C -2.508 2.205 -0.253; C -3.178 0.844 -0.356; N -2.388 -0.161 0.392; H -0.575 2.932 -0.487; H -1.112 2.070 -1.778; H -2.468 2.529 0.798; H -3.092 2.950 -0.816; H -4.202 0.895 0.042; H -3.231 0.521 -1.404; H -2.676 -1.112 0.141; H -2.558 -0.065 1.399; N 0.201 1.363 1.999; C -0.207 0.662 3.238; C 0.375 -0.742 3.249; N -0.054 -1.470 2.039; H 1.192 1.623 2.048; H -0.320 2.239 1.897; H 0.133 1.220 4.123; H -1.307 0.625 3.257; H 1.473 -0.692 3.246; H 0.062 -1.267 4.164; H -0.988 -1.870 2.170; H 0.571 -2.255 1.842; O -0.935 -0.449 -2.569; O -0.560 -2.623 -0.848; O 2.615 -0.616 0.692; O 2.046 1.801 -0.630; H -0.883 -1.415 -2.444; H -0.260 -0.242 -3.234; H -1.260 -3.083 -0.357; H 0.215 -3.204 -0.782; H 2.953 0.165 0.215; H 2.941 -1.379 0.190; H 2.082 1.976 -1.584; H 1.990 2.678 -0.218", "forms_compared_with_outer_waters": {"about": "Each is from its own search, and as DFT left it. Their free energies are by ωB97M-V and the learned potential's vibrations, and are unsure by about 10 kJ/mol. ", "forms": [{"form": "[Bi(C₂H₈N₂)₂(H₂O)₄]³⁺", "spin": "singlet", "shape": "dodecahedral", "donors": {"amine N of C₂H₈N₂": 4, "H₂O": 4}, "free_energy_kJ_per_mol": 0}, {"form": "[Bi(C₂H₈N₂)₂(H₂O)₂]³⁺", "spin": "singlet", "shape": "octahedral", "donors": {"amine N of C₂H₈N₂": 4, "H₂O": 2}, "free_energy_kJ_per_mol": 10}]}, "its_clusters_with_outer_waters": [{"hydrogen_bonds_given_to_the_outer_waters": 9, "hydrogen_bonds_taken_from_them": 3, "ωB97M-V_charge_on_them_e": 0.39, "B3LYP-D4_bonds_to_the_centre_Å": {"amine N of C₂H₈N₂": [2.409, 2.457, 2.513, 2.518], "H₂O": [2.73, 2.755, 2.765, 2.846]}, "ωB97M-V_chemical_potential_less_that_with_no_outer_waters_kJ_per_mol": -8.2}], "the_first_cluster's_B3LYP-D4_atoms_Å": "Bi 0.000 0.000 0.000; N -0.855 2.283 -0.611; C -2.275 2.425 -0.238; C -3.021 1.150 -0.597; N -2.407 -0.007 0.090; H -0.283 3.008 -0.172; H -0.738 2.401 -1.622; H -2.334 2.604 0.847; H -2.740 3.284 -0.747; H -4.081 1.241 -0.314; H -2.971 0.975 -1.681; H -2.691 -0.880 -0.361; H -2.746 -0.073 1.065; N 0.185 1.314 2.068; C -0.349 0.635 3.266; C 0.091 -0.820 3.273; N -0.320 -1.471 2.018; H 1.190 1.478 2.177; H -0.245 2.236 1.969; H -0.001 1.137 4.182; H -1.444 0.704 3.232; H 1.185 -0.882 3.350; H -0.339 -1.332 4.148; H -1.294 -1.776 2.077; H 0.234 -2.312 1.850; O -0.562 -0.045 -2.697; O -0.738 -2.537 -0.815; O 2.568 -0.646 1.043; O 2.231 1.415 -0.689; H -1.301 -0.682 -2.850; H 0.244 -0.456 -3.085; H -0.952 -3.239 -0.153; H 0.094 -2.821 -1.263; H 2.872 -0.107 0.287; H 2.771 -1.589 0.827; H 2.298 1.706 -1.627; H 2.449 2.185 -0.112; O 2.939 3.288 1.195; H 2.198 3.812 1.535; H 3.118 2.615 1.894; O 1.928 -0.809 -3.636; H 1.998 -1.053 -4.572; H 2.203 0.140 -3.587; O 2.859 -3.270 0.379; H 3.748 -3.649 0.301; H 2.494 -3.240 -0.543; O -0.356 2.441 -3.698; H -0.797 2.643 -4.537; H -0.582 1.501 -3.484; O -1.315 -4.427 1.083; H -1.564 -5.302 0.749; H -0.419 -4.539 1.500; O 3.417 1.164 2.917; H 2.963 1.052 3.766; H 3.148 0.389 2.368; O 1.664 -3.040 -2.044; H 1.846 -2.234 -2.582; H 1.740 -3.788 -2.656; O -2.542 -1.939 -2.732; H -1.959 -2.337 -2.037; H -2.558 -2.581 -3.457; O -3.761 -0.621 2.610; H -3.542 -0.206 3.457; H -3.514 -1.570 2.721; O -3.127 -3.300 2.827; H -2.848 -3.557 3.718; H -2.479 -3.733 2.220; O 2.286 1.895 -3.381; H 1.384 2.229 -3.620; H 2.924 2.457 -3.845; O 1.174 -4.564 2.121; H 1.807 -4.106 1.515; H 1.301 -4.151 2.988"}], "notes_on_the_results": {"doubts": ["C₂H₈N₂: In a cluster with outer waters: It has an imaginary wavenumber of 102i cm⁻¹, which was counted as real, so it may not be a minimum."]}, "run_times": ["a search by a learned potential (OrbMol-v2, with a cheap continuum), with single points by B3LYP-D4 in C-PCM water in PySCF, 3 runs (3 to 37 atoms): 18 to 753 s each on 8 vCPUs (AMD EPYC).", "relaxation of the likeliest forms by B3LYP-D4 in C-PCM water, in PySCF, 3 runs (34 to 37 atoms): 463 to 1,123 s each on 16 vCPUs (AMD EPYC, Intel Xeon).", "a search by a learned potential (OrbMol-v2, with a cheap continuum), with single points and forces by B3LYP-D4 in C-PCM water in PySCF (34 atoms): 1,223 s on 8 vCPUs (AMD EPYC).", "relaxation of the likeliest forms by B3LYP-D4 in C-PCM water, in PySCF, 2 runs (3 to 12 atoms): 17 to 76 s each on 4 vCPUs (AMD EPYC).", "vibrations by B3LYP-D4 in C-PCM water, in PySCF, 2 runs (3 to 12 atoms): 5 to 132 s each on 4 vCPUs (AMD EPYC).", "def2-TZVPD single points in PySCF, in four functionals in SMD water, and in ωB97M-V also in C-PCM and a vacuum, 12 runs (3 to 31 atoms): 11 to 1,423 s each on 4 vCPUs (AMD EPYC).", "vibrations by B3LYP-D4 in C-PCM water, in PySCF, 5 runs (25 to 34 atoms): 634 to 2,357 s each on 16 vCPUs (AMD EPYC, Intel Xeon).", "a search for forms with more bound waters by a learned potential (OrbMol-v2, with a cheap continuum), with single points by B3LYP-D4 in C-PCM water in PySCF (31 atoms): 90 s on 8 vCPUs (Intel Xeon).", "a search of outer waters by a learned potential (OrbMol-v2, with a cheap continuum), 8 runs (48 to 73 atoms): 456 to 2,027 s each on 32 vCPUs (AMD EPYC, Intel Xeon).", "relaxation with outer waters by B3LYP-D4 in C-PCM water, in PySCF, 5 runs (48 to 64 atoms): 734 to 1,397 s each on 16 vCPUs (AMD EPYC, Intel Xeon).", "def2-TZVPD single points in PySCF, in three functionals in SMD water, 5 runs (64 to 73 atoms): 943 to 1,404 s each on 32 vCPUs (AMD EPYC).", "relaxation with outer waters by B3LYP-D4 in C-PCM water, in PySCF, 3 runs (67 to 73 atoms): 644 to 2,259 s each on 32 vCPUs (AMD EPYC).", "vibrations with outer waters by B3LYP-D4 in C-PCM water, in PySCF, 11 runs (48 to 73 atoms): 1,394 to 8,403 s each on 32 vCPUs (AMD EPYC, Intel Xeon).", "def2-TZVPD single points in PySCF, in three functionals in SMD water, 3 runs (48 atoms): 549 to 678 s each on 16 vCPUs (AMD EPYC).", "a search by a learned potential (OrbMol-v2, with a cheap continuum), with single points and forces by B3LYP-D4 in C-PCM water in PySCF (43 atoms): 1,195 s on 16 vCPUs (AMD EPYC).", "def2-TZVPD single points in PySCF, in four functionals in SMD water, and in ωB97M-V also in C-PCM and a vacuum, 3 runs (34 to 37 atoms): 1,011 to 1,162 s each on 8 vCPUs (AMD EPYC, Intel Xeon).", "vibrations by B3LYP-D4 in C-PCM water, in PySCF (37 atoms): 1,353 s on 32 vCPUs (Intel Xeon)."]}